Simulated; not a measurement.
{"material": "amorphous SiO₂/largely crystalline HfO₂ with an oxide layer of 75% Mg and 25% Sc", "family": "dipole layers between amorphous silica and largely crystalline hafnia", "design": {"dopant": "Mg", "codopant": "Sc", "share": 25}, "added_cations_1e14_per_cm2": {"Mg": 5.44, "Sc": 1.81}, "method": "Learned potentials made this structure. NEP89 quenched the two films, and PET-MAD relaxed them, and then, with every mass set to 25 u, melted the middle of the stack at 5000 K, held it at 3200 K for 4.5 ps, cooled it to 1400 K in 9 ps and then to 100 K, and relaxed it. r²SCAN at 500 eV (PAW, Γ point, dipole correction) then relaxed it for up to 12 steps, towards 0.12 eV/Å. Atoms tagged 0 stayed where the potentials put them, and those tagged 2 moved as one body. The undoped stacks' and crystalline oxides' values were calculated beforehand in the DFT code, with the same PAW files. A threshold shift is the vacuum step of a blank, which is the same stack with a layer of HfO₂, less this stack's.", "check_against_measurements": "This method missed its check: for six elements, differences between mean shifts were 0.32 V off, where 0.25 was allowed and predicting no change gives 0.44. That supports a large change's direction, and not its size. The other quantities are unchecked. Measured with Sc alone, in other stacks: −0.05 V for a whole film of its oxide, with fixed charge taken out (Adachi et al., ECS Transactions 11(4), 157, 2007).", "limits": "There is no silicon channel, gate metal or fixed charge, and the layer was put at the interface by hand. The potentials have no explicit long-range electrostatics. PET-MAD's energies favour large dipoles more than r²SCAN's do, so it probably exaggerates differences between layers. The slab's free faces can set its gap. The melt's height is fixed by an assumed volume for each oxide, which the added thickness mostly repeats.", "note": "This is one small glass. Its step scatters from glass to glass by 0.6 to 1.2 V, depending on the layer, so only the mean of many is a prediction. A state's shares are as the DFT code divides it among the atoms, and another division would give other shares.", "zero_of_the_shifts": "The blank only adds HfO₂ to HfO₂, which should shift nothing, yet its vacuum step lies 0.26 ± 0.05 V from that of the stack with no layer, for an unknown cause. So the zero of these shifts is unsure by about that much, and those from the blank were mostly more negative than the measured ones.", "threshold_shift_of_all_cells_V": {"mean": -0.385, "standard_error": 0.079, "cells": 128, "mean_from_the_stack_with_no_layer": -0.121}, "r2SCAN": {"vacuum_step_hafnia_less_silica_eV": -1.802, "slab_gap_eV": 4.184, "highest_filled_state_shares": {"O": 0.93, "Si": 0.0, "Hf": 0.05, "Sc": 0.02, "Mg": 0.0}, "lowest_empty_state_shares": {"O": 0.39, "Si": 0.0, "Hf": 0.61, "Sc": 0.0, "Mg": 0.0}, "threshold_shift_V": -0.094, "largest_force_left_eV_per_angstrom": 0.117, "dopants": {"Mg": {"effective_coordination_number": 4.86, "oxygen_bond_angstrom": 2.08, "share_of_its_oxygens_on_Si": 0.67, "share_of_its_oxygens_on_Hf": 0.48}, "Sc": {"effective_coordination_number": 4.73, "oxygen_bond_angstrom": 2.047, "share_of_its_oxygens_on_Si": 0.2, "share_of_its_oxygens_on_Hf": 0.8}}, "Si_O_Si_bridges": 39, "oxygens_on_one_Si": 18, "O_O_bonds": 0}, "structure_from_the_learned_potentials": {"cell_angstrom": [10.5, 10.5, 28.0], "elements": "O O O O Si Si O Si Si Si Si O O Si O O O O Si O O O Si O O O Si Si O Si Si Si Si O O O O Si O O O Si O Si O O O O Si O O O O O O Si Si O Si O O O O O Si O O O O Si O O Hf O O O O O O O O O O O O O O Hf O Hf O Hf O O Hf O O O O O Hf Hf O Hf O O O O O Hf O Hf Hf Hf O Hf O Hf O Hf O O O O O O Hf Hf Hf O Hf O O O Hf Hf Hf O O O O Hf Hf O Sc O O O O O Mg Mg Mg O O Mg Mg O Mg O Sc", "tags": "11100110101111110100100100100100010101110111101110000011010011101010010111211112112221122211221212112121222222211222121212121112221211212112111211111111111111111", "positions_angstrom": [[0.33, 6.479, 13.324], [9.752, 10.243, 12.064], [0.653, 10.328, 15.914], [1.158, 9.436, 7.176], [10.282, 9.322, 7.983], [4.014, 7.033, 12.34], [1.746, 3.651, 10.673], [3.871, 9.848, 6.491], [1.031, 5.853, 14.689], [7.702, 5.45, 6.442], [3.472, 0.382, 9.363], [4.337, 7.132, 10.779], [0.748, 6.116, 10.587], [7.568, 7.649, 11.743], [3.748, 0.504, 13.732], [10.266, 2.042, 10.884], [6.388, 6.367, 6.243], [1.091, 8.46, 11.718], [8.786, 3.986, 8.835], [4.925, 8.612, 6.321], [10.312, 4.434, 8.954], [4.45, 1.598, 8.812], [5.206, 7.167, 7.004], [7.731, 1.806, 12.038], [5.641, 7.363, 8.569], [8.546, 9.056, 5.403], [9.599, 0.186, 15.591], [4.771, 2.083, 7.299], [7.656, 3.997, 5.708], [1.147, 4.811, 9.72], [1.164, 9.407, 5.565], [3.706, 4.853, 7.899], [9.131, 0.048, 5.806], [4.83, 5.033, 9.161], [3.899, 6.18, 6.963], [8.238, 3.612, 10.295], [9.299, 10.493, 7.435], [8.96, 2.796, 11.522], [6.406, 0.771, 13.868], [3.858, 8.475, 13.141], [9.624, 7.906, 7.522], [10.107, 9.095, 11.077], [2.593, 6.288, 12.361], [6.48, 2.204, 13.086], [3.862, 10.245, 10.811], [0.422, 7.996, 5.156], [1.99, 1.128, 9.619], [5.018, 6.305, 13.343], [5.456, 6.417, 9.835], [3.931, 3.467, 7.067], [6.352, 2.299, 7.167], [4.395, 0.877, 6.256], [0.125, 0.099, 5.099], [2.744, 9.601, 5.306], [9.319, 1.691, 14.986], [1.386, 2.083, 10.796], [9.46, 7.758, 5.886], [6.778, 6.507, 10.798], [7.792, 2.586, 6.513], [8.871, 6.288, 5.666], [7.852, 7.045, 13.203], [5.0, 2.307, 12.34], [6.828, 9.09, 11.963], [8.246, 1.367, 5.523], [3.529, 1.998, 13.102], [8.867, 2.793, 7.724], [2.197, 1.58, 12.144], [2.251, 5.004, 8.598], [7.91, 5.144, 8.048], [1.142, 6.823, 11.96], [3.472, 9.816, 8.078], [0.012, 9.456, 9.556], [9.103, 3.693, 14.76], [3.031, 4.468, 17.167], [1.429, 9.438, 22.898], [6.101, 7.385, 17.868], [8.769, 0.186, 17.037], [0.457, 4.374, 14.964], [0.331, 5.589, 18.405], [6.671, 5.94, 22.901], [3.161, 9.438, 19.206], [5.241, 2.717, 16.071], [1.743, 7.688, 21.081], [9.486, 9.443, 22.848], [9.483, 5.948, 22.856], [5.604, 5.914, 15.677], [8.396, 3.904, 17.037], [5.524, 0.691, 22.47], [4.274, 4.198, 20.888], [8.116, 5.944, 21.379], [8.478, 9.305, 19.173], [4.417, 7.855, 18.835], [4.273, 0.691, 20.883], [6.999, 4.193, 21.085], [7.258, 5.837, 17.098], [6.998, 0.692, 21.085], [3.274, 6.064, 19.148], [4.229, 5.95, 22.846], [8.493, 7.682, 17.024], [9.023, 7.89, 11.01], [5.527, 4.192, 22.473], [4.506, 0.707, 18.74], [6.997, 7.692, 21.088], [4.164, 3.991, 18.805], [1.746, 0.691, 21.081], [9.526, 0.692, 20.895], [9.485, 2.442, 22.85], [6.672, 9.442, 22.901], [1.744, 4.194, 21.076], [2.861, 9.44, 21.365], [4.23, 9.443, 22.838], [9.628, 0.854, 18.787], [1.891, 9.72, 17.379], [0.281, 0.69, 22.476], [9.525, 4.194, 20.896], [5.523, 7.691, 22.474], [3.529, 0.344, 16.985], [0.282, 4.191, 22.477], [5.728, 8.978, 15.691], [0.279, 7.689, 22.479], [1.016, 7.954, 18.095], [1.428, 5.937, 22.899], [0.43, 6.828, 15.835], [1.428, 2.444, 22.892], [5.939, 4.616, 17.99], [6.197, 0.644, 17.287], [4.545, 7.529, 15.184], [2.864, 5.942, 21.368], [8.114, 9.442, 21.377], [4.231, 2.443, 22.837], [9.58, 4.017, 18.727], [6.672, 2.442, 22.897], [5.68, 9.494, 19.048], [3.065, 2.36, 19.268], [8.116, 2.442, 21.376], [9.652, 7.539, 18.721], [2.863, 2.443, 21.363], [5.507, 2.419, 19.052], [8.24, 2.421, 19.264], [9.526, 7.689, 20.895], [0.151, 2.488, 18.29], [1.91, 6.232, 17.31], [7.032, 9.294, 17.512], [4.273, 7.69, 20.885], [6.709, 2.649, 17.525], [8.246, 5.578, 15.244], [2.637, 6.013, 15.085], [8.914, 9.511, 14.703], [8.346, 5.93, 19.092], [6.934, 3.546, 13.879], [8.102, 10.34, 13.061], [9.066, 7.478, 14.896], [5.202, 10.062, 12.442], [3.21, 3.231, 14.033], [0.775, 10.401, 18.767], [2.519, 9.939, 12.35], [6.766, 5.57, 13.882], [3.366, 7.82, 16.932], [5.035, 0.664, 15.558], [9.388, 3.708, 12.766], [4.116, 4.181, 15.483]]}, "structure_after_r2SCAN": {"cell_angstrom": [10.5, 10.5, 28.0], "elements": "O O O O Si Si O Si Si Si Si O O Si O O O O Si O O O Si O O O Si Si O Si Si Si Si O O O O Si O O O Si O Si O O O O Si O O O O O O Si Si O Si O O O O O Si O O O O Si O O Hf O O O O O O O O O O O O O O Hf O Hf O Hf O O Hf O O O O O Hf Hf O Hf O O O O O Hf O Hf Hf Hf O Hf O Hf O Hf O O O O O O Hf Hf Hf O Hf O O O Hf Hf Hf O O O O Hf Hf O Sc O O O O O Mg Mg Mg O O Mg Mg O Mg O Sc", "tags": "11100110101111110100100100100100010101110111101110000011010011101010010111211112112221122211221212112121222222211222121212121112221211212112111211111111111111111", "positions_angstrom": [[0.217, 6.072, 13.16], [9.643, 10.071, 12.041], [0.359, 9.797, 15.781], [1.158, 9.436, 7.176], [10.282, 9.322, 7.983], [3.912, 6.823, 12.221], [1.617, 3.519, 10.623], [3.871, 9.848, 6.491], [0.822, 5.433, 14.544], [7.702, 5.45, 6.442], [3.457, 0.372, 9.334], [4.33, 7.069, 10.708], [0.639, 6.022, 10.468], [7.523, 7.363, 11.698], [3.569, 0.255, 13.608], [10.142, 1.84, 10.72], [6.388, 6.367, 6.243], [0.977, 8.259, 11.746], [8.786, 3.986, 8.835], [4.925, 8.612, 6.321], [10.324, 4.363, 8.833], [4.45, 1.598, 8.812], [5.206, 7.167, 7.004], [7.549, 1.57, 11.806], [5.641, 7.363, 8.569], [8.546, 9.056, 5.403], [9.316, -0.301, 15.465], [4.771, 2.083, 7.299], [7.656, 3.997, 5.708], [1.117, 4.717, 9.658], [1.164, 9.407, 5.565], [3.706, 4.853, 7.899], [9.131, 0.048, 5.806], [4.839, 4.971, 9.119], [3.899, 6.18, 6.963], [8.225, 3.573, 10.277], [9.299, 10.493, 7.435], [8.833, 2.551, 11.407], [6.231, 0.43, 13.638], [3.688, 8.209, 13.086], [9.624, 7.906, 7.522], [10.028, 8.921, 11.062], [2.511, 6.057, 12.174], [6.312, 1.883, 12.897], [3.783, 10.156, 10.76], [0.422, 7.996, 5.156], [1.954, 1.08, 9.494], [4.9, 6.043, 13.195], [5.448, 6.344, 9.774], [3.931, 3.467, 7.067], [6.352, 2.299, 7.167], [4.395, 0.877, 6.256], [0.125, 0.099, 5.099], [2.744, 9.601, 5.306], [9.053, 1.209, 14.869], [1.26, 1.941, 10.685], [9.46, 7.758, 5.886], [6.762, 6.268, 10.711], [7.792, 2.586, 6.513], [8.871, 6.288, 5.666], [7.763, 6.64, 13.107], [4.824, 2.07, 12.208], [6.736, 8.768, 11.911], [8.246, 1.367, 5.523], [3.365, 1.745, 12.964], [8.867, 2.793, 7.724], [2.016, 1.359, 12.029], [2.251, 5.004, 8.598], [7.91, 5.144, 8.048], [1.042, 6.611, 11.88], [3.472, 9.816, 8.078], [-0.015, 9.353, 9.574], [8.875, 3.242, 14.7], [2.694, 3.94, 17.012], [1.046, 8.855, 22.745], [5.759, 6.844, 17.716], [8.452, -0.339, 16.892], [0.217, 3.982, 14.914], [-0.064, 5.029, 18.203], [6.289, 5.357, 22.748], [2.804, 8.869, 19.068], [4.949, 2.171, 15.875], [1.361, 7.105, 20.928], [9.104, 8.86, 22.696], [9.1, 5.364, 22.703], [5.328, 5.428, 15.503], [8.041, 3.362, 16.885], [5.141, 0.107, 22.317], [3.891, 3.614, 20.735], [7.733, 5.36, 21.226], [8.122, 8.756, 19.037], [4.072, 7.301, 18.691], [3.891, 0.107, 20.73], [6.617, 3.609, 20.932], [6.921, 5.305, 16.952], [6.616, 0.108, 20.932], [2.895, 5.498, 19.01], [3.847, 5.367, 22.693], [8.173, 7.168, 16.887], [8.974, 7.694, 10.997], [5.145, 3.609, 22.32], [4.155, 0.156, 18.59], [6.615, 7.109, 20.935], [3.79, 3.426, 18.656], [1.364, 0.107, 20.928], [9.143, 0.109, 20.742], [9.103, 1.858, 22.697], [6.29, 8.859, 22.748], [1.362, 3.611, 20.923], [2.479, 8.856, 21.212], [3.848, 8.86, 22.685], [9.288, 0.288, 18.65], [1.564, 9.134, 17.242], [-0.102, 0.107, 22.323], [9.142, 3.611, 20.743], [5.141, 7.108, 22.321], [3.202, -0.236, 16.84], [-0.101, 3.608, 22.324], [5.448, 8.5, 15.566], [-0.104, 7.106, 22.326], [0.675, 7.381, 18.02], [1.045, 5.354, 22.746], [0.205, 6.434, 15.671], [1.046, 1.861, 22.739], [5.538, 4.068, 17.768], [5.868, 0.116, 17.162], [4.261, 7.059, 15.06], [2.482, 5.359, 21.215], [7.731, 8.859, 21.224], [3.848, 1.86, 22.684], [9.204, 3.451, 18.584], [6.29, 1.858, 22.744], [5.318, 8.938, 18.892], [2.702, 1.79, 19.106], [7.733, 1.858, 21.223], [9.295, 6.981, 18.584], [2.48, 1.86, 21.21], [5.144, 1.881, 18.889], [7.872, 1.854, 19.111], [9.144, 7.106, 20.742], [-0.219, 1.94, 18.145], [1.559, 5.678, 17.188], [6.689, 8.768, 17.368], [3.89, 7.107, 20.732], [6.368, 2.103, 17.368], [8.009, 5.123, 15.156], [2.422, 5.579, 14.93], [8.636, 9.05, 14.555], [7.968, 5.369, 18.942], [6.77, 3.166, 13.772], [7.957, 10.05, 12.97], [8.824, 7.042, 14.824], [5.082, 9.742, 12.313], [3.008, 2.983, 13.865], [0.433, 9.848, 18.602], [2.376, 9.732, 12.27], [6.6, 5.185, 13.72], [3.038, 7.293, 16.819], [4.734, 0.198, 15.395], [9.256, 3.325, 12.738], [3.91, 3.744, 15.406]]}, "run_times": ["melt and quench of 2 cells with the learned potential PET-MAD, 64 runs (161 atoms): 1,972 to 5,791 s each on 4 vCPUs (AMD EPYC, Intel Xeon).", "r²SCAN relaxation, 128 runs (161 atoms): 85 to 767 s each on 16 vCPUs (AMD EPYC, Intel Xeon).", "HSE06 single point, 4 runs (161 atoms): 411 to 1,130 s each on 16 vCPUs (AMD EPYC, Intel Xeon)."]}